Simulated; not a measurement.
{"formula": "Ti7VN8", "space_group": "Fm-3m", "property": "lattice thermal conductivity", "of": {"temperature_K": 300}, "method": {"name": "the phonons' Boltzmann equation with three-phonon, four-phonon and isotope scattering but none by electrons or spins, and wave-like tunnelling between branches, on forces from r²SCAN", "program": "The DFT code, phono3py 4.13 and FourPhonon 1.3, with our own scripts for the force constants", "known_error": "In our test on six metals, against the lattice's part in published calculations that have the electrons' scattering, three came within 15% and three were about 2 to 4 times too high, and four carbides and nitrides that we checked for their high values were 4 to 9 times too high."}, "notes": ["The conductivity is the ordered model's. Scattering by disorder is left out, so the disordered alloy's may be several times lower, above all where it mixes unlike masses.", "The conductivity is a mean over directions, for the perfect lattice as it is at 0 K, whether or not that survives to this temperature.", "The force constants were fitted to the forces in 40 randomly displaced supercells, without the long-range forces of Born charges, which need a gap.", "The forces are those of the ferrimagnetic state that was calculated, at 0 K. Heat that the spins carry is left out, and so is their scattering of phonons. That scattering would lower the lattice's part, above all where the spins are disordered.", "In r²SCAN the crystal has no gap, or one of under 0.1 eV. Heat that electrons carry, which is most of a good metal's, is left out, and so is their scattering of phonons. In our test, InAs, InSb and black phosphorus, whose calculated gaps are under 0.1 eV, came within 13% of their measured conductivities. Cu, TiC and θ-TaN came within 15% of the lattice's part in published calculations that have that scattering, but W was 4 times as high. Al was about 2 to 3.5 times as high as published even without it. TiN, HfN, TaC and NbC, which were checked for their high values, were 4 to 9 times as high as published lattice parts.", "The strongest bonds set the cubic forces' share, which says little of a loosely held atom.", "The carriers' medians are weighted by the heat that each mode carries, and that of the free path needn't be the product of the other two. These medians follow whichever modes still carry the heat, so more scattering can raise them.", "Branches are counted from the lowest at each wavevector.", "The phonons' mesh has 343 wavevectors, and a listed mode's share of the heat is that of all its equivalent wavevectors together. The modes nearest Γ also stand for the longer waves that the mesh misses, so their shares, and those of the lowest frequencies, depend on the mesh. The four-phonon rates are sampled at random, so the lifetime and share of a mode that is scattered mostly that way can be far off.", "Tunnelling between branches is in the conductivity, and is left out of the shares of the heat and of the medians. Tunnelling isn't calculated again for any figure in grains, with one isotope or without four-phonon scattering.", "The grains' walls are taken to scatter every phonon.", "This cell is nearly made up of copies of a smaller one, whose branches it folds together, so tunnelling's share isn't settled. In our test, on structures that a learned potential relaxed and with its forces, practically pure MgO, Si and AlN in cells of 16 to 64 atoms got 11 to 25% less conductivity than in their own cells, and up to 22% of it counted as tunnelling, against under 1%.", "The heat capacity and the diffusivity too are the vibrations' alone.", "The supercells' electrons are smeared by 0.2 eV, which weakens any anomaly that comes from the Fermi surface.", "Wavevectors q are in the reciprocal axes of the conventional cell.", "The remaining notes are on the crystal's structure and ground state.", "r²SCAN can give a metal moments that are too large, or that the real one lacks, and can choose the wrong order."], "caution": "Some of these results are doubtful; see the notes after them.", "structure": {"cell": {"a": 8.452}, "sites": [["Ti", "4a", 0, 0, 0], ["Ti", "24d", 0, 0.25, 0.25], ["V", "4b", 0.5, 0.5, 0.5], ["N", "8c", 0.25, 0.25, 0.25], ["N", "24e", 0.249, 0, 0]], "relaxed_in": "r²SCAN", "starting_structure": "an ordered model of a disordered alloy, made by putting other elements into a structure from the Materials Project or the Crystallography Open Database and relaxing it with the learned potential PET-OMat"}, "values": {"conductivity_W_per_m_K": 53, "isotopically_pure_conductivity_W_per_m_K": 61, "conductivity_in_100_nm_grains_W_per_m_K": 19, "lattice_thermal_diffusivity_mm2_per_s": 16, "isochoric_heat_capacity_MJ_per_m3_K": 3.24, "heat_carriers": {"median_free_path_nm": 300, "median_speed_km_per_s": 5.2, "median_lifetime_ps": 44, "percent_of_heat_capacity_that_carries_half_the_heat": 0.73}, "frequency_below_which_heat_is_carried_cm-1": {"50%": 149, "90%": 196}, "percent_of_heat_by_frequency_cm-1": {"0 to 75": 9, "75 to 100": 17, "100 to 125": 5, "125 to 150": 21, "150 to 175": 30, "175 to 200": 9, "200 to 225": 6, "over 225": 3}, "percent_of_heat_by_branch": {"1": 26, "2": 25, "3": 37, "4": 1, "5": 1, "6": 1, "7 to 48": 10}, "modes_that_carry_the_most_heat": [{"branch": 3, "at": "q = (1/7, 1/7, 1/7)", "equivalent_wavevectors": 8, "frequency_cm-1": 92, "speed_km_per_s": 9.4, "lifetime_ps": 66, "percent_of_heat": 12.6}, {"branch": 3, "at": "q = (3/7, 1/7, 1/7)", "equivalent_wavevectors": 24, "frequency_cm-1": 171, "speed_km_per_s": 7.8, "lifetime_ps": 39, "percent_of_heat": 10.7}, {"branch": 3, "at": "q = (2/7, 2/7, 0)", "equivalent_wavevectors": 12, "frequency_cm-1": 149, "speed_km_per_s": 8.7, "lifetime_ps": 46, "percent_of_heat": 8.5}, {"branch": 1, "at": "q = (4/7, 2/7, 0)", "equivalent_wavevectors": 24, "frequency_cm-1": 137, "speed_km_per_s": 4.8, "lifetime_ps": 81, "percent_of_heat": 7.5}, {"branch": 2, "at": "q = (5/7, 3/7, 1/7)", "equivalent_wavevectors": 48, "frequency_cm-1": 174, "speed_km_per_s": 3.9, "lifetime_ps": 43, "percent_of_heat": 4.9}, {"branch": 1, "at": "q = (2/7, 2/7, 0)", "equivalent_wavevectors": 12, "frequency_cm-1": 90, "speed_km_per_s": 5.4, "lifetime_ps": 55, "percent_of_heat": 4.0}, {"branch": 2, "at": "q = (4/7, 4/7, 0)", "equivalent_wavevectors": 12, "frequency_cm-1": 169, "speed_km_per_s": 4.5, "lifetime_ps": 100, "percent_of_heat": 4.0}, {"branch": 2, "at": "q = (2/7, 0, 0)", "equivalent_wavevectors": 6, "frequency_cm-1": 64, "speed_km_per_s": 5.5, "lifetime_ps": 79, "percent_of_heat": 3.7}], "heat_capacity_weighted_anharmonic_linewidth_percent_of_frequency": 1.2, "cubic_forces_at_classical_thermal_displacements_percent_of_harmonic": 13, "four_phonon_percent_of_heat_carrying_phonons_scattering": 21, "tunnelling_percent_of_conductivity": null}, "ground_state": {"method": "r²SCAN", "program": "dft", "energy_above_hull_meV_per_atom": 5, "magnetic_order": "ferrimagnetic"}, "notes_on_the_results": {"notes": ["Its phonons live so long that scattering by electrons, which is left out, may well dominate. So the conductivity may be several times too high, and fall too fast with temperature.", "The conductivity would be 33% higher without four-phonon scattering, and 2% higher in the relaxation-time approximation.", "Our own correction for the longest sound waves, which phono3py's mesh samples poorly, gives 13% of the conductivity.", "A separate calculation of its harmonic spectrum, by frozen waves, found no imaginary mode at its own wavevectors."]}, "run_times": {"this_property": ["Drawing of randomly displaced supercells: 1 s on 4 vCPUs (AMD EPYC).", "r²SCAN single point, 44 runs (spin-polarised): from 36 s (48 atoms, 36 k-points) to 3.8 min (80 atoms, 72 k-points) on 16 vCPUs, summing to 58 min.", "phono3py and FourPhonon, phonon Boltzmann transport with three-phonon scattering and randomly sampled four-phonon processes, after a fit of force constants to given forces (16 atoms, 343 three-phonon q-points): 39 s on 16 vCPUs (Intel Xeon).", "Together these used 16 vCPU-hours."]}}